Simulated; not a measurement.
{"series": "CH3C(NH)NH2* → CH3C(N)NH2* + H*, on the clean faces of conductors", "what_changes": "the face", "about": "These values are gathered from the members' own records, and the series may have further members that aren't given here. A pair of members is compared in the methods that have both. The methods disagree on it if two put it in opposite orders, each by more than any stated margin, and it's otherwise too close to tell if one is within that margin. Signs are counted likewise. A percentage is null where the mean size is within the margin. Agreement between methods doesn't show that they're right.", "quantities": [{"quantity": "the reaction's energy, in eV", "methods_and_checks": ["Plane-wave PAW DFT. rev-vdW-DF2 made the structures and vibrations, from starts that learned potentials proposed, and r²SCAN+rVV10, optB88-vdW and RPBE are single points on those structures. optB88-vdW is close kin to rev-vdW-DF2, so their agreement shows little, and RPBE has no dispersion, so it binds large fragments too weakly. A star marks what is adsorbed. Each fragment is alone in its cell on a clean face, where a film that grows is crowded and rough. Energies are electronic, with no zero-point energy unless they say so. Against 9 binding energies of H, O and small molecules on Ru, Rh and Ir, derived from measurements, the mean absolute error was 0.33 eV (29% of the mean size) in rev-vdW-DF2, 0.49 (43%) in r²SCAN+rVV10, 0.33 (29%) in optB88-vdW and 0.29 (25%) in RPBE. In rev-vdW-DF2, all of them were too strong. RPBE's error is mostly that of NH₃ and two alkanes, which it binds too weakly or not at all. In rev-vdW-DF2, 7 differences between them of over 0.2 eV (0.61 on average) were 25% off, and 100% had the right sign. So rev-vdW-DF2 missed our pass mark (0.2 eV and 25%, with differences under 50% off and 85% right in sign). Trends between faces are barely tested. No measured case had a halogen, a precursor or a large ligand, or was on Mo or a compound."], "members": [{"member": "Co(0001)", "rev-vdW-DF2": -0.58, "r²SCAN+rVV10": -0.7, "optB88-vdW": -0.59, "RPBE": -0.8}, {"member": "CoAl(110)", "rev-vdW-DF2": -0.87, "r²SCAN+rVV10": -0.82, "optB88-vdW": -0.89, "RPBE": -0.81}], "agreement": {"margin": 0.05, "all methods but RPBE": {"on_each_member's_sign": {"agree": 2, "disagree": 0}, "on_each_pair's_order": {"agree": 1, "disagree": 0}}, "all methods": {"on_each_member's_sign": {"agree": 2, "disagree": 0}, "on_each_pair's_order": {"agree": 0, "disagree": 0, "too_close_to_tell": 1}}, "r²SCAN+rVV10 against rev-vdW-DF2": {"on_each_member's_sign": {"agree": 2, "disagree": 0}, "on_each_pair's_order": {"agree": 1, "disagree": 0}, "mean_difference": -0.035, "mean_absolute_difference_as_percent_of_the_mean_size": 11.7, "mean_absolute_difference_in_changes_between_members_as_percent_of_their_mean_size": 58.6}, "optB88-vdW against rev-vdW-DF2": {"on_each_member's_sign": {"agree": 2, "disagree": 0}, "on_each_pair's_order": {"agree": 1, "disagree": 0}, "mean_difference": -0.015, "mean_absolute_difference_as_percent_of_the_mean_size": 2.1, "mean_absolute_difference_in_changes_between_members_as_percent_of_their_mean_size": 3.4}, "RPBE against rev-vdW-DF2": {"on_each_member's_sign": {"agree": 2, "disagree": 0}, "on_each_pair's_order": {"agree": 0, "disagree": 0, "too_close_to_tell": 1}, "mean_difference": -0.08, "mean_absolute_difference_as_percent_of_the_mean_size": 19.3, "mean_absolute_difference_in_changes_between_members_as_percent_of_their_mean_size": 96.6}}}, {"quantity": "the barrier, as the rise from the reactants to the highest of them, the top and the products, in eV", "methods_and_checks": ["Plane-wave PAW DFT. rev-vdW-DF2 made the structures and vibrations, from starts that learned potentials proposed, and r²SCAN+rVV10, optB88-vdW and RPBE are single points on those structures. optB88-vdW is close kin to rev-vdW-DF2, so their agreement shows little, and RPBE has no dispersion, so it binds large fragments too weakly. A star marks what is adsorbed. Each fragment is alone in its cell on a clean face, where a film that grows is crowded and rough. Energies are electronic, with no zero-point energy unless they say so. Against 15 barriers of small molecules on Ru, Rh, Ir and NiAl, derived from measurements (three are those of functionals that match molecular beams, one of them RPBE), the mean absolute error was 0.41 eV (46% of the mean size) in rev-vdW-DF2, 0.50 (55%) in r²SCAN+rVV10, 0.35 (39%) in optB88-vdW and 0.16 (18%) in RPBE. On average rev-vdW-DF2 put the 7 from the gas 0.56 eV (77%) too low, the 5 splittings on the surface 0.29 eV (31%) too low and the 3 recombinations 0.28 eV (22%) too high. In rev-vdW-DF2, 29 differences between them of over 0.2 eV (0.87 on average) were 58% off, and 86% had the right sign. So rev-vdW-DF2 missed our pass mark (0.2 eV and 25%, with differences under 50% off and 85% right in sign). RPBE met it. Trends between faces are barely tested. No measured case had a halogen, a precursor or a large ligand, or was on Mo or a silicide."], "members": [{"member": "Co(0001)", "rev-vdW-DF2": 0.77, "r²SCAN+rVV10": 0.91, "optB88-vdW": 0.82, "RPBE": 0.92}, {"member": "CoAl(110)", "rev-vdW-DF2": 0.48, "r²SCAN+rVV10": 0.6, "optB88-vdW": 0.49, "RPBE": 0.56}], "agreement": {"margin": 0.05, "all methods but RPBE": {"on_each_member's_sign": {"agree": 2, "disagree": 0}, "on_each_pair's_order": {"agree": 1, "disagree": 0}}, "all methods": {"on_each_member's_sign": {"agree": 2, "disagree": 0}, "on_each_pair's_order": {"agree": 1, "disagree": 0}}, "r²SCAN+rVV10 against rev-vdW-DF2": {"on_each_member's_sign": {"agree": 2, "disagree": 0}, "on_each_pair's_order": {"agree": 1, "disagree": 0}, "mean_difference": 0.13, "mean_absolute_difference_as_percent_of_the_mean_size": 20.8, "mean_absolute_difference_in_changes_between_members_as_percent_of_their_mean_size": 6.9}, "optB88-vdW against rev-vdW-DF2": {"on_each_member's_sign": {"agree": 2, "disagree": 0}, "on_each_pair's_order": {"agree": 1, "disagree": 0}, "mean_difference": 0.03, "mean_absolute_difference_as_percent_of_the_mean_size": 4.8, "mean_absolute_difference_in_changes_between_members_as_percent_of_their_mean_size": 13.8}, "RPBE against rev-vdW-DF2": {"on_each_member's_sign": {"agree": 2, "disagree": 0}, "on_each_pair's_order": {"agree": 1, "disagree": 0}, "mean_difference": 0.115, "mean_absolute_difference_as_percent_of_the_mean_size": 18.4, "mean_absolute_difference_in_changes_between_members_as_percent_of_their_mean_size": 24.1}}}]}